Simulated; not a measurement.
{"formula": "Sr3O2Cl2", "space_group": "C2/m", "property": "band gap", "method": {"name": "HSE06, without phonons or spin–orbit coupling, but for the values that name the coupling", "program": "dft", "known_error": "In our tests on crystals other than halides to which it gave 4 to 6 eV, HSE06 missed 14 measured band gaps by 0.4 eV on average, nearly always too narrow, and 28 edges of absorption by as much, either way."}, "notes": ["Coordinates of k are in the reciprocal axes of the conventional cell."], "values": {"band_gap_eV": 4.3, "gap_type": "indirect", "valence_top_at": "zone-boundary point k = (0.5, 0.5, 0)", "conduction_bottom_at": "Γ", "least_direct_gap_eV": 4.35, "least_direct_gap_at": "Γ", "band_gap_with_spin_orbit_eV": 4.3}, "structure": {"cell": {"a": 13.772, "b": 4.013, "c": 6.976, "beta": 118.65}, "sites": [["Sr", "2a", 0, 0, 0], ["Sr", "4i", 0.2211, 0, 0.6755], ["O", "4i", 0.1788, 0, 0.304], ["Cl", "4i", 0.4071, 0, 0.1833]], "relaxed_in": "r²SCAN+rVV10", "starting_structure": "a calculated one from the Alexandria database"}, "ground_state": {"method": "r²SCAN+rVV10", "program": "dft", "energy_above_hull_meV_per_atom": 88, "band_gap_eV": 3.34, "magnetic_order": "none"}, "notes_on_the_results": {"notes": ["Spin–orbit coupling doesn't change the gap in r²SCAN on this structure, and so is taken not to change HSE06's."]}, "run_times": {"this_property": ["HSE06 single point with band energies (7 atoms, 36 k-points, bands at 3 k-points): 8 s on 16 vCPUs (Intel Xeon).", "r²SCAN single point, 2 runs (7 atoms): 4 s (60 k-points) and 27 s (243 k-points) on 4 vCPUs.", "r²SCAN single point with band energies, 2 runs (7 atoms, 60 k-points): 6 s (bands at 27 k-points) and 21 s (bands at 117 k-points) on 4 vCPUs.", "r²SCAN+SOC single point with band energies (7 atoms, 60 k-points, with a search for the band edges over many further k-points): 10 s on 16 vCPUs (Intel Xeon).", "Together these used 8.7 vCPU-minutes.", "Of these, the runs added for a study of the band edges with spin–orbit coupling (methods run: r²SCAN, r²SCAN+SOC) used 6.5 vCPU-minutes.", "A calculation may also rest on runs that weren't added for it."]}}